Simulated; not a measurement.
{"formula": "C2H8N2O7V2Zn2", "space_group": "P2_1", "property": "band gap under pressure", "method": {"name": "r²SCAN+U+rVV10 (U = 1 eV on V), from cells of slightly less and more volume with the shape and atoms relaxed, at 0 K", "program": "dft", "known_error": "In our tests of r²SCAN on nine mostly stiff crystals without moments, the gap's dE/d ln V was on average 1.0 eV from the measured one and its dE/dP 7 meV per GPa, though a soft crystal's error per GPa can be many times that."}, "notes": ["The remaining notes are on the crystal's structure and ground state.", "In our tests on oxides, the gap in r²SCAN with a U missed measured ones by 0.5 eV on average, and was about as often too wide as too narrow."], "caution": "Some of these results are doubtful; see the notes after them.", "structure": {"cell": {"a": 7.017, "b": 8.502, "c": 8.087, "beta": 111.64}, "sites": [["N", "2a", 0.0341, 0, 0.3642], ["N", "2a", 0.4139, 0.2883, 0.9686], ["H", "2a", 0.0368, 0.6038, 0.6281], ["H", "2a", 0.0456, 0.2691, 0.723], ["H", "2a", 0.1241, 0.9701, 0.4913], ["H", "2a", 0.1951, 0.3502, 0.609], ["H", "2a", 0.2104, 0.4702, 0.9687], ["H", "2a", 0.3244, 0.1893, 0.9479], ["H", "2a", 0.3838, 0.5149, 0.8628], ["H", "2a", 0.483, 0.7698, 0.0915], ["Zn", "2a", 0.2248, 0.0339, 0.2326], ["Zn", "2a", 0.4562, 0.8138, 0.7674], ["V", "2a", 0.024, 0.8971, 0.8048], ["V", "2a", 0.3855, 0.632, 0.3974], ["C", "2a", 0.1223, 0.3757, 0.7047], ["C", "2a", 0.2837, 0.4239, 0.881], ["O", "2a", 0.1201, 0.2651, 0.1447], ["O", "2a", 0.1425, 0.5406, 0.3431], ["O", "2a", 0.1574, 0.8044, 0.6949], ["O", "2a", 0.19, 0.9879, 0.9875], ["O", "2a", 0.356, 0.811, 0.3116], ["O", "2a", 0.4739, 0.0263, 0.6915], ["O", "2a", 0.4913, 0.1422, 0.3706]], "relaxed_in": "r²SCAN+U+rVV10 (U = 1 eV on V)", "starting_structure": "a measured one from the Crystallography Open Database"}, "values": {"gap_slope_with_pressure_meV_per_GPa": -20.7, "gap_slope_with_log_volume_eV": 0.94, "least_direct_gap_slope_with_log_volume_eV": 1.44, "hydrostatic_bulk_modulus_GPa": 45.3}, "ground_state": {"method": "r²SCAN+U+rVV10", "program": "dft", "energy_above_hull_meV_per_atom": 89, "band_gap_eV": 3.44, "magnetic_order": "none"}, "notes_on_the_results": {"notes": ["With 2% less and more volume (steps of 0.02 in ln V), and the shape and atoms relaxed, the pressure changes by +0.97 and −0.84 GPa, which is a bulk modulus of 45.3 GPa. Each 1% of volume changes a by 0.46%, b by 0.24% and c by 0.46%, and the angles too.", "The r²SCAN+U+rVV10 gap changes by −18 meV when squeezed and by +19 meV when stretched, so dE/d ln V is 0.94 eV and dE/dP is −20.7 meV per GPa.", "The least direct gap changes by −28 meV when squeezed and by +30 meV when stretched, so its dE/d ln V is 1.44 eV and its dE/dP is −31.8 meV per GPa.", "A slope of under 1 eV in the volume is within the method's error, so even its sign is unsure."]}, "run_times": {"this_property": ["r²SCAN+U+rVV10 relaxation in a fixed cell, 9 runs (46 atoms, 90 k-points): from 60 s (5 steps) to 3.1 min (7 steps) on 16 vCPUs, summing to 15 min.", "r²SCAN+U+rVV10 single point with band energies, 3 runs (46 atoms, 90 k-points): from 34 s to 42 s (both of those: bands at 38 k-points) on 16 vCPUs (AMD EPYC), summing to 1.9 min.", "Together these used 4.5 vCPU-hours."]}}